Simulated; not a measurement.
{"formula": "Ca3MoO6", "space_group": "R-3", "property": "Seebeck coefficient against doping and temperature", "of": {"carriers": "holes"}, "method": {"name": "Boltzmann equation at a constant relaxation time, on HSE06's bands with spin–orbit coupling, as our own script fitted them to its levels and r²SCAN's", "program": "The DFT code and BoltzTraP2 26.3.1"}, "notes": ["BoltzTraP2 interpolated the bands from 100 k-points that symmetry leaves distinct, and misses further points near the edges by about 2 meV.", "Each mass is that of one parabolic band with as many holes and the same conductivity or Seebeck coefficient.", "The values without an axis are for grains of all orientations side by side.", "While one sign of carrier conducts, the coefficient depends on how the relaxation time changes with energy, and not on its length. The second set of values has scattering in proportion to the density of states, which in doped crystals missed measurements by more, nearly always falling short, and sometimes had the wrong sign.", "Doping only moves the Fermi level in the static crystal's bands, which is crude at 10²¹ per cm³. Phonon drag and polarons are left out, and whether the crystal can be so doped or so heated isn't calculated.", "The remaining notes are on the crystal's structure and ground state.", "The gap in r²SCAN is typically 20 to 30% too narrow, by our tests."], "caution": "Some of these results are doubtful; see the notes after them.", "values": {"net_doping_per_cm3": [1e+18, 1e+19, 1e+20, 1e+21], "seebeck_coefficient_microvolt_per_K": {"300 K": [774, 575, 377, 176], "600 K": [827, 628, 430, 232], "900 K": [857, 659, 460, 262]}, "seebeck_coefficient_with_scattering_by_density_of_states_microvolt_per_K": {"300 K": [769, 570, 372, 168], "600 K": [810, 612, 413, 213], "900 K": [839, 640, 442, 242]}, "seebeck_coefficient_by_axis_microvolt_per_K": {"a": {"300 K": [773, 575, 376, 176], "600 K": [827, 629, 430, 232], "900 K": [858, 660, 461, 263]}, "c": {"300 K": [775, 576, 378, 178], "600 K": [826, 627, 429, 230], "900 K": [855, 657, 458, 260]}}, "conductivity_over_relaxation_time_1e18_per_ohm_m_s": {"300 K": [0.0055, 0.055, 0.55, 5.2], "600 K": [0.0043, 0.043, 0.42, 4.1], "900 K": [0.0033, 0.033, 0.33, 3.2]}, "conductivity_over_relaxation_time_by_axis_1e18_per_ohm_m_s": {"a": {"300 K": [0.006, 0.06, 0.6, 5.7], "600 K": [0.0047, 0.047, 0.46, 4.4], "900 K": [0.0037, 0.037, 0.36, 3.5]}, "c": {"300 K": [0.0045, 0.045, 0.44, 4.2], "600 K": [0.0035, 0.035, 0.35, 3.3], "900 K": [0.0027, 0.027, 0.27, 2.6]}}, "fermi_level_below_the_valence_band_top_eV": {"300 K": [-0.19, -0.13, -0.07, 0.0], "600 K": [-0.41, -0.29, -0.17, -0.05], "900 K": [-0.65, -0.48, -0.3, -0.11]}, "conductivity_mass_in_electron_masses": {"300 K": [5.1, 5.1, 5.2, 5.4], "600 K": [6.6, 6.6, 6.6, 6.9], "900 K": [8.4, 8.4, 8.5, 8.8]}, "seebeck_mass_in_electron_masses": {"300 K": [8.8, 8.8, 8.7, 7.8], "600 K": [6.6, 6.6, 6.6, 6.3], "900 K": [5.6, 5.6, 5.6, 5.4]}, "highest_power_factor_over_relaxation_time_1e10_W_per_m_K2_s": {"300 K": 16, "600 K": 22, "900 K": 22}, "doping_at_that_power_factor_per_cm3": {"300 K": 9e+20, "600 K": 1e+21, "900 K": 1e+21}, "seebeck_coefficient_at_that_power_factor_microvolt_per_K": {"300 K": 183, "600 K": 232, "900 K": 262}, "gap_of_these_bands_eV": 4.01}, "structure": {"cell": {"a": 9.346, "c": 10.939}, "sites": [["Ca", "18f", 0.0422, 0.2699, 0.2047], ["Mo", "3a", 0, 0, 0], ["Mo", "3b", 0, 0, 0.5], ["O", "18f", 0.0264, 0.1776, 0.8962], ["O", "18f", 0.027, 0.1851, 0.4037]], "relaxed_in": "r²SCAN", "starting_structure": "a calculated one from the Alexandria database"}, "ground_state": {"method": "r²SCAN", "program": "dft", "energy_above_hull_meV_per_atom": 0, "magnetic_order": "none"}, "notes_on_the_results": {"notes": ["The holes are so heavy that they may hop rather than move in bands, which the calculation assumes.", "The bands are r²SCAN's, corrected by a fit to HSE06's own levels at 36 k-points. Near the edges the fit misses a point that is left out of it by about 1 meV, on average.", "The bands have a gap of 4.01 eV, against a gap of 2.98 eV in r²SCAN with spin–orbit coupling.", "Within 0.3 eV of their top, the valence bands have maxima at the zone-boundary point k = (0.5, 0.5, 0) (one valley), at the zone-boundary point k = (0, 1, 0.5) (one valley, 0.07 eV lower), at the zone-boundary point k = (0, 1, 0.5) (one valley, 0.09 eV lower) and at the zone-boundary point k = (0, 1, 0.5) (one valley, shared by 2 bands, 0.18 eV lower). Here k is in the reciprocal axes of the conventional cell. Valleys with a barrier of under 15 meV between them count as one.", "The highest power factor is sought among the dopings of 10¹⁷ to 10²¹ per cm³ that give the coefficient the carriers' own sign, and leave the Fermi level within 0.5 eV of the gap. At 600 and 900 K it is still rising at one of those limits."], "on_the_method": {"known_error": "In our only tests with gaps over 1 eV in r²SCAN, on three oxides and TiCoSb, whose gaps reach 2.2 eV, it fell short of all 14 measured coefficients, typically by a third."}}, "run_times": {"this_property": ["r²SCAN+SOC single point with band energies, 4 runs (20 atoms, 54 k-points): from 20 s (bands at 26 k-points) to 33 s (bands at 53 k-points) on 16 vCPUs (AMD EPYC), summing to 1.7 min.", "Gaussian-process model of a hybrid's correction to the bands, 3 runs: 1 s each on 4 vCPUs (AMD EPYC), summing to 3 s.", "HSE06+SOC single point with band energies, 4 runs (20 atoms, 3×3×3 k-mesh, light settings): from 85 s (bands at 6 k-points) to 1.9 min (bands at 9 k-points) on 32 vCPUs (AMD EPYC), summing to 6.8 min.", "BoltzTraP2, band interpolation and Boltzmann transport (20 atoms, 22 bands, 100 irreducible k-points): 3 s on 4 vCPUs (AMD EPYC).", "BoltzTraP2, band interpolation and search for valleys (20 atoms, 22 bands, 100 irreducible k-points): 2 s on 4 vCPUs (AMD EPYC).", "Together these used 4.1 vCPU-hours."]}}